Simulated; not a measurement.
{"formula": "SrPdIn2", "space_group": "Cmcm", "property": "dilute substitutional solute", "of": {"solute": "La"}, "method": {"name": "r²SCAN supercell, relaxed in a fixed cell and corrected for its strain", "program": "dft", "known_error": "In pure non-magnetic metals, plain r²SCAN missed 22 measured heats of solution by 0.13 eV on average and up to 0.5, 32 changes of volume by 0.6 Å³ and up to 3.8, with transition metals' the worst, and 18 bindings with a vacancy by 0.07 eV and up to 0.2, and all three heats at saturation were 0.3 to 0.7 eV too high; no compound was checked."}, "notes": ["One atom of La took the place of one of Sr or In or Pd in a supercell of 48 atoms that repeats every 11.0 Å, and the atoms were relaxed in the fixed cell. Each of three unlike sites was calculated."], "caution": "Some of these results are doubtful; see the notes after them.", "values": {"replaces": "Sr", "heat_of_solution_from_its_element_eV": -1.53, "chemical_potential_of_the_replaced_atom_for_that_heat_from_its_element_eV": -1.25, "heat_of_solution_at_saturation_eV": 0.07, "change_of_volume_Å3_per_solute_atom": -1.8}, "structure": {"cell": {"a": 4.53, "b": 11.004, "c": 7.934}, "sites": [["Sr", "4c", 0, 0.0592, 0.25], ["Pd", "4c", 0, 0.78, 0.25], ["In", "8f", 0, 0.3461, 0.0548]], "relaxed_in": "r²SCAN", "starting_structure": "a calculated one from the Materials Project"}, "ground_state": {"method": "r²SCAN", "program": "dft", "energy_above_hull_meV_per_atom": 0, "magnetic_order": "none"}, "notes_on_the_results": {"notes": ["Its heat of solution on Sr is −1.53 eV, counted from double hcp La (space group P6_3/mmc), so dissolving it gives off heat. That is for the growth of the host that favours the solute most, with a chemical potential, counted from the element at 0 K, of −1.25 eV for Sr, in equilibrium with solid SrIn₂ from the Materials Project and solid Pd₂In₃ from the Materials Project. The heat would be −0.13 eV on In and 2.26 eV on Pd, in the growth that favours each. So those differences needn't be site preferences. The La prefers the site of Sr to that of In by 1.72 eV where the host is grown poorest in Sr or Pd, and the site of Sr to that of In by 0.75 eV where it is poorest in In. At saturation the heat on Sr is 0.07 eV, with chemical potentials, counted from the elements at 0 K, of −1.25 eV for La and −0.90 eV for Sr, in equilibrium with solid SrIn₂ from the Materials Project and solid La₂Pd₃In₄ from OQMD. That heat depends on how stable solid La₂Pd₃In₄ really is, for which only a predicted structure was used. The higher the heat at saturation, the less dissolves.", "With the La on Sr, relaxing moves the nearest atoms: 3 Pd by 0.06 Å inwards on average; 10 In by 0.01 Å inwards. The La stays on the site, and as nearest neighbours has 3 Pd at 3.00 to 3.27 Å and 10 In at 3.45 to 3.61 Å. By the cell's stress and the host's bulk modulus, each atom of La would shrink the crystal by 1.8 Å³, or 7% of a mean atom's volume. This state has no moments, and no run started with one on the solute.", "On In the La would change the volume by +14.8 Å³, and has 3 Pd at 2.78 to 2.91 Å and 3 In at 3.24 to 3.31 Å. On Pd it would change the volume by +28.3 Å³, ends 0.51 Å off the site, and has 6 In at 2.97 to 3.22 Å and 3 Sr at 3.38 to 3.46 Å.", "No site between the atoms was calculated. Each cell was relaxed again after the La had been pushed 0.3 Å off its place, so that no symmetry could hold it. That lowered the cell's energy by 0.03 eV for the lone La on Pd, and the results above are for that form. A lower form may still have been missed. Zero-point motion and the entropy of vibrations are left out."]}, "run_times": {"this_property": ["Choice of a supercell: 3 s on 16 vCPUs (AMD EPYC).", "r²SCAN single point, 11 runs: from 27 s (8 atoms, 864 k-points) to 4.5 min (48 atoms, 144 k-points) on 16 vCPUs (AMD EPYC), summing to 18 min.", "r²SCAN relaxation in a fixed cell, 10 runs (48 atoms, 16 k-points): from 30 s (4 steps) to 99 s (7 steps) on 16 vCPUs (AMD EPYC), summing to 8.8 min.", "Together these used 7.1 vCPU-hours.", "Its runs, timed or not, include those on the perfect crystal, but not any shared ones behind its elements' energies and its competing phases."]}}